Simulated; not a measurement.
{"formula": "ScNiSn", "space_group": "P-62m", "property": "optical response and colour of a metal", "method": {"name": "r²SCAN", "program": "dft", "known_error": "In our tests on 21 metals, its reflectance near 633 nm missed the measured one by 4 percentage points in the median, but by 19 to 28 in copper, TiN and AuAl₂, and in an earlier test by 38 in VN."}, "notes": ["The spectrum is that of independent particles, without local fields or spin–orbit coupling. The free electrons' damping isn't calculated, but taken as 0.1 eV. The transitions between bands are smeared by 0.1 eV, and their lifetimes, which would smooth peaks and dips, are left out.", "A reflectance is a flat surface's at normal incidence, and the colour is that of its mirror reflection in daylight. They and ε are means over polarisations. The film is free-standing and has that mean ε, and the sunlight is AM1.5G. The sphere is far smaller than the wavelength, and a value for a range is a mean over photon energy. The dip is the lowest clear local minimum from 390 to 750 nm, and its place is only rough.", "The lowest plasmon is taken as the first energy at which ε₁ rises through zero with an ε₂ under 2, or under 5 if that zero is sharp. The strongest peak of energy loss can lie far higher. Over 8 eV ε₁ often grazes zero, so the plasmon can be many eV wide, and another zero could have counted. Its energy hasn't been tested against measurement."], "caution": "Some of these results are doubtful; see the notes after them.", "structure": {"cell": {"a": 7.188, "c": 3.529}, "sites": [["Sc", "3f", 0.3959, 0, 0], ["Ni", "1a", 0, 0, 0], ["Ni", "2d", "1/3", "2/3", 0.5], ["Sn", "3g", 0.7296, 0, 0.5]], "relaxed_in": "r²SCAN", "starting_structure": "a calculated one from the Materials Project"}, "values": {"unscreened_plasma_energy_of_free_electrons_eV": 3.03, "least_unscreened_plasma_energy_over_polarisations_eV": 1.01, "polarisation_of_plasmon_and_onset": "along c", "lowest_plasmon_eV": 15.06, "interband_onset_eV": null, "reflectance_percent": {"450 nm": 49, "550 nm": 50, "633 nm": 53, "650 nm": 53}, "permittivity_at_633_nm": {"ε1": 4.1, "ε2": 24}, "dip_in_reflectance": {"wavelength_nm": 440, "reflectance_percent": 49}, "interband_ε2": {"0.5 eV": 1.6, "0.75 eV": 8.2, "1 eV": 37, "1.25 eV": 30, "1.5 eV": 28, "2 eV": 23, "3 eV": 18, "5 eV": 8.2}, "colour_CIELAB": {"L*": 76, "a*": -1, "b*": 1, "C*": 1}, "sunlight_absorbed_by_an_opaque_piece_percent": 45, "daylight_through_a_10_nm_film_percent": 21, "width_of_hyperbolic_range_eV": 0.35, "absorption_of_a_small_sphere_in_water_um2_per_um3": {"400 to 700 nm": 12, "700 to 1350 nm": 3.7}, "mean_interband_ε2_from_800_to_2500_nm": 22}, "ground_state": {"method": "r²SCAN", "program": "dft", "energy_above_hull_meV_per_atom": 0, "magnetic_order": "none"}, "notes_on_the_results": {"notes": ["The free electrons' plasma energy is 3.03 eV (1.0 across c and 5.0 along c). The plasmon is given for light polarised along c, where the crystal conducts best. That polarisation's ε₁ first rises through zero at 0.73 eV, but with an ε₂ of 12 that is too damped to count as a plasmon. The lowest zero that is sharp, or has little loss, is the plasmon at 15.06 eV.", "Up to 8 eV, the mean ε₂ of the transitions between bands has a local peak of 39 at 1.1 eV. For light polarised along c, the ε₂ of the transitions between bands is already over 1 at 0.3 eV, the lowest energy that is looked at, so no onset is given. A clear window, in which it stays under 1 just above the plasmon, is looked for only where the plasmon lies under 5 eV.", "At 633 nm, by axis, ε is 5.4 + 31i across c and 1.4 + 11i along c. Depending on the polarisation, it reflects 58% across c and 42% along c, a contrast of 16 points.", "The absorption of a small sphere of it in water has no strong, clear peak between 0.5 and 5 eV, but rises to 64 μm² per μm³ by 5 eV. The sphere's plasmon needs ε₁ near −3.5 and a small ε₂.", "From 0.32 eV to 0.67 eV the crystal is hyperbolic: ε₁ is negative for one polarisation and positive for another, and in both larger in size than ε₂. The loss matters least at 0.46 eV, where ε is 24 + 3.7i across c and −82 + 26i along c. Its lower end is set by the positive ε₁, where ε is 17 + 17i across c. Its upper end is set by the negative ε₁, where ε is −9.8 + 11i along c.", "Its free electrons move almost only along one direction. Such a metal often opens a gap by a Peierls distortion, which needs a larger cell or less symmetry than the relaxation allows."]}, "run_times": {"this_property": ["r²SCAN single point with independent-particle optics (9 atoms, 432 k-points, 77 empty bands): 31 min on 4 vCPUs (AMD EPYC)."]}}